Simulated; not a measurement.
{"formula": "Rh7Pd", "space_group": "Fm-3m", "property": "Bader charges", "method": {"name": "r²SCAN, with Bader's analysis of the density", "program": "our DFT code", "known_error": "In our tests on over 100 crystals, our DFT code's and VASP's mean charges of an element differed by 0.01 e in the median, and by about 0.3 e at most, in perchlorates, where our DFT code's match a calculation with all the electrons."}, "notes": ["A Bader charge is not an oxidation state: in a salt it's usually smaller, and in an alloy it also counts how the atoms share the space.", "Our own script averages the atoms' charges, and gives any maximum of the density on a bond between two like atoms of a non-metal or metalloid to those atoms.", "Electrons between the atoms, as in an electride, count as an atom's unless the density has a maximum there."], "structure": {"cell": {"a": 7.626}, "sites": [["Rh", "4a", 0, 0, 0], ["Rh", "24d", 0, 0.25, 0.25], ["Pd", "4b", 0.5, 0.5, 0.5]], "relaxed_in": "r²SCAN", "starting_structure": "a calculated one from the Open Quantum Materials Database"}, "values": {"mean_charges_e": {"Rh": 0.01, "Pd": -0.04}, "mean_basin_volumes_Å3": {"Rh": 13.9, "Pd": 13.7}}, "ground_state": {"method": "r²SCAN", "program": "our DFT code", "energy_above_hull_meV_per_atom": 55, "magnetic_order": "none"}, "run_times": {"this_property": ["Our DFT code, r²SCAN single point with Bader charges (8 atoms, 9×9×9 k-mesh): 13 s on 4 vCPUs (AMD EPYC)."]}}